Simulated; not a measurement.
{"material": "Hf₄CuSi₄ on F-terminated diamond(110)", "family": "contacts to diamond", "design": {"semiconductor": "diamond", "face": "(110)", "contact": "Hf4CuSi4", "termination": "F"}, "name": "Hf₄CuSi₄ on F-terminated diamond(110)", "semiconductor": "diamond", "semiconductor_face": "(110)", "contact": "Hf4CuSi4", "contact_structure": "relaxed from COD 7213544", "contact_space_group": "C2/m", "spin": "none, so any magnetic order is left out", "terminating_element": "F", "segregated_element": null, "method": "Periodic cells of alternating semiconductor and contact, each with two interfaces and its own orientation of the contact, which takes the strain. The learned potential PET-MAD chose each cell's endings and arrangement. Our DFT code then relaxed all but the semiconductor's middle in r²SCAN (PAW, 480 eV). A barrier joins r²SCAN's Fermi level to the bulk's HSE06 band edges through the electrostatic potential in that middle, with spin–orbit coupling in the valence edge. It and the interface energy are means of the cell's two interfaces. The interface energy is against the bulk semiconductor and the strained contact, whose strain energy is the learned potential's, at the chemical potentials given, which are in the middle of any range that is left free, and against the pure element for any added atoms. That with no reservoir has each cell at the potentials that favour it least, of those that the two crystals allow. A relaxation has settled once its forces are under 0.12 eV/Å and the next step promises under 0.03 eV, or once they are under 0.35 eV/Å and two steps have gained under 0.03 eV.", "check_against_measurements": {"summary": "This method failed its comparison with measurements on such contacts. Against published hole barriers of 38 contacts on bare or terminated diamond, it was 0.62 eV off (root mean square), and 0.31 eV too high on average. The difference between two contacts or terminations was 0.66 eV off, which ties with the 0.67 eV of predicting none. Compounds and interface energies are unchecked. That comparison came before terminated faces were made to keep their order, and a rerun of most of those cases was no better. The calculated gap is 5.30 eV, against a measured 5.47 (as quoted by Baumann and Nemanich, Journal of Applied Physics 83, 2072, 1998). So these values are this method's, and aren't known to be a real contact's.", "properties": {}}, "notes": ["with one cell, the barrier is that of the arrangement found, and another search could give a different one", "the interface energy includes the added atoms' binding, against their own gas or crystal, so it can be negative", "every interface is clean and at 0 K; the search lets the outer 3 to 4 Å of each crystal mix, which for a reactive metal can take up most or all of the contact, as that may be only 11 Å thick", "the search is short and can miss the lowest arrangement, and the barriers have no image lowering or band bending", "the k-mesh is shifted to leave out the zone's centre, so states at a band's very edge aren't sampled; a negative barrier means that the Fermi level lies in the band, and its size is rough", "VASP supplied the band edges' small steps from the k-mesh to the true extrema, and the spin–orbit shift", "each face has one terminating atom for each of its outer atoms, and the search favoured arrangements that keep that layer on it under the contact"], "caution": "Some of these results are doubtful; see the notes after them.", "electron_barrier_eV": 0.32, "hole_barrier_eV": 4.98, "hse06_band_gap_eV": 5.3, "interface_energy_J_per_m2": -3.8, "interface_energy_with_no_reservoir_J_per_m2": -2.74, "values_are": "means over the cells", "cells_without_a_result": 0, "barrier_standard_error_eV": 0.23, "barrier_standard_error_is": "from the 0.23 eV by which such a contact's cells usually scatter", "chemical_potentials_against_the_elements_eV": {"C": 0.0, "Hf": -0.6, "Cu": -2.38, "Si": -0.6}, "cells": [{"contact_face": "(001)", "contact_strains_percent": [2.2, -3.0], "area_angstrom2": 35.9, "formula": "C104Cu2F16Hf16Si16", "electron_barrier_eV": 0.32, "hole_barrier_eV": 4.98, "interface_energy_J_per_m2": -3.8, "k_mesh": [6, 4, 1], "largest_force_eV_per_angstrom": 0.144, "relaxation_settled": true, "thickest_mixed_layer_angstrom": 0.0, "contact_atoms": 34, "contact_atoms_over_3.6_angstrom_from_the_semiconductors": 34, "structure_from_the_learned_potential": {"lattice_angstrom": [[-5.035, 0.0, 0.0], [-2.518, -7.121, 0.0], [-2.269, -3.287, 36.303]], "species": ["Si", "Si", "Hf", "Hf", "Hf", "Si", "Si", "Hf", "F", "F", "F", "F", "F", "F", "F", "F", "C", "C", "C", "C", "C", "C", "C", "C", "C", "C", "C", "C", "C", "C", "C", "C", "C", "C", "C", "C", "C", "C", "C", "C", "C", "C", "C", "C", "C", "C", "C", "C", "C", "C", "C", "C", "C", "C", "C", "C", "C", "C", "C", "C", "C", "C", "C", "C", "C", "C", "C", "C", "C", "C", "C", "C", "C", "C", "C", "C", "C", "C", "C", "C", "C", "C", "C", "C", "C", "C", "C", "C", "C", "C", "C", "C", "C", "C", "C", "C", "C", "C", "C", "C", "C", "C", "C", "C", "C", "C", "C", "C", "C", "C", "C", "C", "C", "C", "C", "C", "C", "C", "C", "C", "F", "F", "F", "F", "F", "F", "F", "F", "Hf", "Si", "Hf", "Si", "Hf", "Hf", "Si", "Si", "Si", "Si", "Hf", "Hf", "Hf", "Hf", "Si", "Si", "Cu", "Cu", "Si", "Si", "Hf", "Hf", "Hf", "Hf", "Si", "Si"], "cartesian_positions_angstrom": [[-5.267, -5.3, -13.794], [-4.003, -1.726, -13.784], [-1.393, -0.704, -13.764], [-2.654, -4.262, -13.757], [-5.163, -3.322, -11.939], [-3.94, -5.792, -11.923], [-2.683, -2.227, -11.91], [-6.411, -6.869, -11.896], [-5.048, -0.346, -9.503], [-5.036, -3.906, -9.514], [-2.507, -0.367, -9.45], [-2.52, -3.927, -9.456], [-6.281, -5.635, -9.318], [-1.256, -2.066, -9.291], [-3.791, -5.602, -9.247], [-3.794, -2.046, -9.251], [-2.514, -7.082, -8.146], [-5.036, -7.075, -8.123], [-5.034, -3.526, -8.142], [-2.518, -3.524, -8.13], [-6.295, -6.251, -8.098], [-3.775, -6.259, -8.074], [-1.257, -2.694, -8.091], [-3.781, -2.698, -8.066], [-5.032, -0.914, -6.93], [-5.043, -4.476, -6.94], [-2.519, -0.914, -6.924], [-2.52, -4.465, -6.918], [-6.3, -5.327, -6.91], [-1.26, -1.773, -6.905], [-3.781, -5.334, -6.892], [-3.776, -1.775, -6.888], [-2.515, -7.121, -5.663], [-2.519, -3.558, -5.652], [-5.038, -3.567, -5.665], [-5.033, -7.12, -5.663], [-1.257, -2.675, -5.653], [-3.778, -2.674, -5.641], [-6.289, -6.235, -5.661], [-3.775, -6.236, -5.645], [-2.518, -0.896, -4.406], [-5.032, -0.889, -4.4], [-2.523, -4.453, -4.399], [-6.3, -5.346, -4.403], [-3.783, -5.344, -4.397], [-1.253, -1.778, -4.405], [-3.782, -1.779, -4.394], [-5.04, -4.453, -4.402], [-5.036, -3.561, -3.147], [-6.294, -6.231, -3.147], [-2.518, -3.561, -3.147], [-3.777, -6.231, -3.147], [-2.518, 0.0, -3.147], [-3.777, -2.67, -3.147], [0.0, 0.0, -3.147], [-1.259, -2.67, -3.147], [-3.777, -1.78, -1.888], [-5.036, -4.451, -1.888], [-1.259, -1.78, -1.888], [-2.518, -4.451, -1.888], [-3.777, -5.341, -1.888], [-2.518, -0.89, -1.888], [-6.294, -5.341, -1.888], [-5.036, -0.89, -1.888], [-2.518, 0.0, -0.629], [-3.777, -2.67, -0.629], [0.0, 0.0, -0.629], [-1.259, -2.67, -0.629], [-2.518, -3.561, -0.629], [-3.777, -6.231, -0.629], [-5.036, -3.561, -0.629], [-6.294, -6.231, -0.629], [-3.777, -5.341, 0.629], [-2.518, -0.89, 0.629], [-6.294, -5.341, 0.629], [-5.036, -0.89, 0.629], [-1.259, -1.78, 0.629], [-2.518, -4.451, 0.629], [-3.777, -1.78, 0.629], [-5.036, -4.451, 0.629], [-2.518, -3.561, 1.888], [-3.777, -6.231, 1.888], [-5.036, -3.561, 1.888], [-6.294, -6.231, 1.888], [0.0, 0.0, 1.888], [-1.259, -2.67, 1.888], [-2.518, 0.0, 1.888], [-3.777, -2.67, 1.888], [-1.259, -1.78, 3.147], [-2.518, -4.451, 3.147], [-3.777, -1.78, 3.147], [-5.036, -4.451, 3.147], [-6.294, -5.341, 3.147], [-5.036, -0.89, 3.147], [-3.777, -5.341, 3.147], [-2.518, -0.89, 3.147], [-2.519, -3.567, 4.4], [-2.519, -0.002, 4.398], [-3.781, -2.675, 4.405], [-5.038, -3.566, 4.394], [-1.258, -2.675, 4.403], [-3.772, -6.235, 4.405], [-5.039, -0.007, 4.398], [-6.3, -6.239, 4.41], [-2.515, -4.463, 5.654], [-2.517, -0.894, 5.644], [-5.043, -4.469, 5.649], [-5.034, -0.9, 5.652], [-3.776, -1.764, 5.673], [-3.775, -5.328, 5.68], [-6.3, -5.336, 5.684], [-1.258, -1.761, 5.684], [-2.518, -3.538, 6.834], [-5.038, -7.106, 6.83], [-5.035, -3.544, 6.833], [-2.52, -7.11, 6.853], [-3.777, -2.713, 6.88], [-3.78, -6.279, 6.887], [-1.256, -2.718, 6.885], [-6.298, -6.281, 6.9], [-2.5, -0.64, 8.007], [-2.513, -4.177, 8.016], [-5.036, -4.182, 8.023], [-5.042, -0.604, 8.086], [-3.78, -2.309, 8.194], [-3.777, -5.881, 8.226], [-6.288, -5.888, 8.25], [-1.244, -2.337, 8.256], [-2.539, -6.489, 10.621], [-3.748, -4.008, 10.641], [-1.27, -2.914, 10.666], [-2.491, -0.443, 10.654], [-3.779, -1.973, 12.484], [-5.04, -5.53, 12.492], [-2.432, -4.507, 12.513], [-1.168, -0.932, 12.522], [-3.851, -3.958, 14.381], [-2.595, -0.398, 14.382], [-1.243, -2.932, 14.408], [-2.502, -6.492, 14.41], [-5.04, -5.524, 16.232], [-3.782, -1.964, 16.233], [-2.545, -4.471, 16.309], [-1.286, -0.91, 16.308], [-2.463, -6.54, 17.519], [-1.203, -2.98, 17.516], [-6.156, -5.05, 18.724], [-4.897, -1.489, 18.724], [-3.66, -3.998, 18.802], [-2.401, -0.436, 18.801], [-2.424, -6.587, 20.622], [-1.166, -3.027, 20.621], [-4.854, -5.561, 20.65], [-3.592, -2.0, 20.649]]}, "structure_relaxed_in_r2scan": {"lattice_angstrom": [[-5.035, 0.0, 0.0], [-2.518, -7.121, 0.0], [-2.302, -3.296, 38.104]], "species": ["Si", "Si", "Hf", "Hf", "Hf", "Si", "Si", "Hf", "F", "F", "F", "F", "F", "F", "F", "F", "C", "C", "C", "C", "C", "C", "C", "C", "C", "C", "C", "C", "C", "C", "C", "C", "C", "C", "C", "C", "C", "C", "C", "C", "C", "C", "C", "C", "C", "C", "C", "C", "C", "C", "C", "C", "C", "C", "C", "C", "C", "C", "C", "C", "C", "C", "C", "C", "C", "C", "C", "C", "C", "C", "C", "C", "C", "C", "C", "C", "C", "C", "C", "C", "C", "C", "C", "C", "C", "C", "C", "C", "C", "C", "C", "C", "C", "C", "C", "C", "C", "C", "C", "C", "C", "C", "C", "C", "C", "C", "C", "C", "C", "C", "C", "C", "C", "C", "C", "C", "C", "C", "C", "C", "F", "F", "F", "F", "F", "F", "F", "F", "Hf", "Si", "Hf", "Si", "Hf", "Hf", "Si", "Si", "Si", "Si", "Hf", "Hf", "Hf", "Hf", "Si", "Si", "Cu", "Cu", "Si", "Si", "Hf", "Hf", "Hf", "Hf", "Si", "Si"], "cartesian_positions_angstrom": [[-5.248, -5.3, -14.795], [-3.988, -1.738, -14.794], [-1.391, -0.708, -14.721], [-2.651, -4.269, -14.721], [-5.192, -3.301, -13.075], [-3.955, -5.782, -12.807], [-2.696, -2.222, -12.808], [-6.45, -6.862, -13.072], [-5.039, -0.48, -9.37], [-5.04, -4.035, -9.369], [-2.515, -0.476, -9.37], [-2.517, -4.039, -9.372], [-6.297, -5.746, -9.362], [-1.263, -2.19, -9.364], [-3.776, -5.748, -9.358], [-3.774, -2.188, -9.359], [-2.517, -7.096, -8.123], [-5.035, -7.097, -8.124], [-5.037, -3.533, -8.123], [-2.519, -3.537, -8.126], [-6.294, -6.26, -8.121], [-3.777, -6.261, -8.12], [-1.262, -2.7, -8.121], [-3.777, -2.699, -8.118], [-5.034, -0.905, -6.924], [-5.036, -4.466, -6.927], [-2.517, -0.904, -6.924], [-2.52, -4.466, -6.925], [-6.296, -5.329, -6.924], [-1.258, -1.768, -6.926], [-3.778, -5.332, -6.922], [-3.775, -1.77, -6.921], [-2.514, -7.122, -5.665], [-2.519, -3.56, -5.667], [-5.038, -3.563, -5.668], [-5.031, -7.121, -5.665], [-1.259, -2.671, -5.668], [-3.78, -2.673, -5.663], [-6.291, -6.232, -5.665], [-3.772, -6.232, -5.663], [-2.515, -0.892, -4.406], [-5.034, -0.89, -4.406], [-2.522, -4.449, -4.408], [-6.299, -5.341, -4.406], [-3.781, -5.341, -4.406], [-1.256, -1.783, -4.408], [-3.775, -1.782, -4.406], [-5.04, -4.45, -4.407], [-5.036, -3.561, -3.147], [-6.294, -6.231, -3.147], [-2.518, -3.561, -3.147], [-3.777, -6.231, -3.147], [-2.518, 0.0, -3.147], [-3.777, -2.67, -3.147], [0.0, 0.0, -3.147], [-1.259, -2.67, -3.147], [-3.777, -1.78, -1.888], [-5.036, -4.451, -1.888], [-1.259, -1.78, -1.888], [-2.518, -4.451, -1.888], [-3.777, -5.341, -1.888], [-2.518, -0.89, -1.888], [-6.294, -5.341, -1.888], [-5.036, -0.89, -1.888], [-2.518, 0.0, -0.629], [-3.777, -2.67, -0.629], [0.0, 0.0, -0.629], [-1.259, -2.67, -0.629], [-2.518, -3.561, -0.629], [-3.777, -6.231, -0.629], [-5.036, -3.561, -0.629], [-6.294, -6.231, -0.629], [-3.777, -5.341, 0.629], [-2.518, -0.89, 0.629], [-6.294, -5.341, 0.629], [-5.036, -0.89, 0.629], [-1.259, -1.78, 0.629], [-2.518, -4.451, 0.629], [-3.777, -1.78, 0.629], [-5.036, -4.451, 0.629], [-2.518, -3.561, 1.888], [-3.777, -6.231, 1.888], [-5.036, -3.561, 1.888], [-6.294, -6.231, 1.888], [0.0, 0.0, 1.888], [-1.259, -2.67, 1.888], [-2.518, 0.0, 1.888], [-3.777, -2.67, 1.888], [-1.259, -1.78, 3.147], [-2.518, -4.451, 3.147], [-3.777, -1.78, 3.147], [-5.036, -4.451, 3.147], [-6.294, -5.341, 3.147], [-5.036, -0.89, 3.147], [-3.777, -5.341, 3.147], [-2.518, -0.89, 3.147], [-2.518, -3.561, 4.404], [-2.516, -0.0, 4.404], [-3.779, -2.672, 4.407], [-5.038, -3.563, 4.406], [-1.259, -2.672, 4.406], [-3.775, -6.232, 4.406], [-5.035, -0.0, 4.403], [-6.294, -6.234, 4.405], [-2.517, -4.463, 5.66], [-2.52, -0.901, 5.66], [-5.037, -4.466, 5.66], [-5.038, -0.903, 5.659], [-3.779, -1.768, 5.669], [-3.776, -5.328, 5.667], [-6.296, -5.332, 5.668], [-1.262, -1.767, 5.668], [-2.518, -3.539, 6.856], [-5.035, -7.097, 6.853], [-5.036, -3.538, 6.854], [-2.521, -7.099, 6.856], [-3.777, -2.703, 6.87], [-3.777, -6.26, 6.869], [-1.26, -2.703, 6.868], [-6.296, -6.266, 6.87], [-2.515, -0.514, 8.078], [-2.517, -4.076, 8.085], [-5.042, -4.069, 8.085], [-5.042, -0.511, 8.089], [-3.771, -2.223, 8.127], [-3.775, -5.784, 8.127], [-6.294, -5.782, 8.129], [-1.265, -2.225, 8.13], [-2.506, -6.501, 11.61], [-3.743, -4.02, 11.357], [-1.248, -2.939, 11.608], [-2.483, -0.458, 11.358], [-3.787, -1.973, 13.261], [-5.046, -5.533, 13.263], [-2.447, -4.504, 13.336], [-1.188, -0.944, 13.337], [-3.881, -3.957, 15.188], [-2.622, -0.397, 15.188], [-1.279, -2.931, 15.228], [-2.538, -6.492, 15.228], [-5.057, -5.526, 17.045], [-3.798, -1.965, 17.045], [-2.569, -4.475, 17.114], [-1.31, -0.914, 17.114], [-2.481, -6.55, 18.323], [-1.222, -2.989, 18.322], [-6.169, -5.063, 19.533], [-4.91, -1.503, 19.533], [-3.682, -4.012, 19.602], [-2.423, -0.452, 19.602], [-2.424, -6.607, 21.418], [-1.166, -3.047, 21.418], [-4.857, -5.581, 21.459], [-3.598, -2.021, 21.458]]}}], "notes_on_the_results": {"notes": ["at electron barriers under 0.36 eV the Fermi level is inside r²SCAN's own conduction band, whose electrons may hold the barrier up", "the search could add or remove atoms at the chemical potentials given, as if from a reservoir, and the interface energy includes what that gained; had the two crystals been their only source, with pure elements left over, the same cells would give −2.74 J/m², or less if those elements reacted in turn"]}, "run_times": ["structure search with the learned potential PET-MAD (154 atoms): 1,164 s on 16 vCPUs (AMD EPYC).", "r²SCAN relaxation in our DFT code (154 atoms): 713 s on 16 vCPUs (AMD EPYC).", "r²SCAN single point in our DFT code (154 atoms): 674 s on 16 vCPUs (Intel Xeon)."]}